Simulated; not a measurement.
{"title": "A matched pair for the selective deposition of Ru: Ru(EtCp)₂, with benzotriazole as the inhibitor, on TiN(100) and on Si₃N₄", "precursor": "Ru(EtCp)₂ [bis(ethylcyclopentadienyl)ruthenium]", "inhibitor": "benzotriazole", "co-reactant": "H₂ [hydrogen]", "series": ["Selective deposition: Ru(EtCp)₂ [bis(ethylcyclopentadienyl)ruthenium], after each inhibitor, on two surfaces. The first is bare TiN(100), and the second is amorphous Si₃N₄ with 4.3 NH₂ and 4.3 NH per nm²"], "method": "Plane-wave PAW DFT, on periodic slabs. Learned potentials quenched any glass and proposed the poses and paths, and r²SCAN+rVV10 refined the lowest, so it gives the structures, bond lengths and charges. The other functionals' energies are single points on those structures, with hybrids only where the slab has a gap. A lower pose or path may exist, and only a few sorts of first reaction were searched. On a layer those were up to three sorts at what is left of the surface, and one attack on the inhibitor.", "known_errors": "Such calculations failed our test of whether they predict a measured selectivity. A kinetic rule, which we fixed beforehand, turned their energies into a call of growth on one surface, on the other, or with no selectivity. It was right for 22 of 50 published cases (44%), where always saying “no selectivity” is right for 25. Of the 25 selective cases it got 6 and had 3 backwards, and it called 9 of the other 25 selective. Where all the functionals agreed it was right for 19 of 38. On 24 further cases it got 11, as does that same guess. This tests the slabs, the energies and that rule together, and says nothing of any one energy's accuracy. The simpler comparisons of rates that are given here weren't tested themselves, and neither they nor the methods' agreement should be read as a forecast of whether or where a film grows. Each surface is one small, ideal patch, which is taken to stay as it is. A rate is that of the most reactive site that was found, however scarce, so a face with few such sites can seem as reactive as one with many. Steps, grain boundaries, dirt, later reactions, the precursor's decomposition in the gas and the growth of nuclei are left out, so a ratio of first steps' rates isn't a film's selectivity. This method's transition states missed our check against measurements: r²SCAN+rVV10 put 18 of 19, mostly of small molecules on silicon and metals, lower against the gas than experiments do, and was off by 0.38 eV on average (76% of their mean size, or 3.7 decades in a rate at 250 °C), and rev-vdW-DF2 by 0.30 eV (59%). A second check judged r²SCAN+rVV10's mean errors by pass marks that we fixed beforehand. Its measurements are mostly of small molecules, and its desorptions mostly of weakly bound ones, near 200 K. The 55 free-energy barriers to desorption from metals were 22% off, mostly too high, which passes, but is no better than guessing one value for all (rev-vdW-DF2 was 30% off, mostly too low, and misses). Without Au and Ag r²SCAN+rVV10's error is 32%, which would miss. The 31 on bare oxides and graphite were 18% off, which passes (rev-vdW-DF2 was 29% off, and misses). The 20 prefactors of desorption were 1.5 decades off, mostly too high, which only just passes, but is no better than guessing one value for all. The 16 free-energy barriers to a first reaction on metals were 26% off, mostly too low, which misses (rev-vdW-DF2 was 26% off, mostly too low, and misses). The 14 free-energy barriers to a layer's decomposition on metals were 51% off, mostly too high, which misses, and is no better than guessing one value for all (rev-vdW-DF2 was 50% off, and misses). The worst was four times too high, in a perfect layer that left its fragments no free site, and 3 more layers gave no value. The 10 chances that a precursor reacts at a collision were 4.2 decades off, too high in 8, which misses, and is no better than guessing one value for all (rev-vdW-DF2 was 4.0 decades off, too high in 8, and misses). About half of those references are our estimates from the dose that saturates a face, whereas the calculation is for its best site. The 12 chances that H₂ or CH₄ reacts at a collision with a metal were 1.6 decades off, too high in 12, which passes (rev-vdW-DF2 was 1.0 decades off, too high in 10, and passes). The 43 full layers' densities were 27% off, which misses. On metals the outcome was right for 42 of 43 molecules that react on heating, and 18 of 27 that leave whole, which misses. Another 5 of its slowest cases hadn't ended. No rate was checked for a precursor of Mo, Ru or Hf, on a native oxide, or for any precursor on a layer. The Si₃N₄ slab isn't in its lowest form. The values here count from the slab as it was prepared, unless they say otherwise.", "definitions": "Energies are electronic ones, in eV, with no zero-point term. A binding energy, a top and a reaction energy count from the surface and the molecule apart, and are negative where they lie lower. A reaction's top is its highest saddle, or what stands in for one, and its products may lie higher still. Its barrier is that top above the whole molecule's bound state, as it's given. No barrier was searched between that state and the gas or a path's start, so the desorption barrier is taken as the binding's size. A reaction's values are those of the site where its path was followed, and its product may lie lower at another. A table of the fastest reaction's rates takes each method's own fastest at each temperature. But on a layer each reaction's way in from the gas was followed too, and gives the top where it's the harder step. A layer's loss counts from the intact layer, with any co-reactant apart. It's that of one of the better-held molecules, so a weaker one may go sooner, and the last ones later. A method that has no value for it is given r²SCAN+rVV10's in the fates. Those and the uptakes are a freshly dosed layer's, before any co-reactant. A star marks what is bound to the surface, and ·H a molecule or ligand that has taken up a hydrogen.", "rates": {"about": "Rates are by transition-state theory, from each named method's energies on r²SCAN+rVV10's structures, with a value for each temperature. The spread is the range of the methods' logarithms. rev-vdW-DF2 and optB88-vdW are close kin, so their agreement shows little. Gases are ideal, with their translation, rigid rotation, symmetry number and spin. Calculated vibrations are r²SCAN+rVV10's harmonic ones, of the whole molecule and of the surface's light atoms that it engages. A small imaginary one counts as real, and any under 50 cm⁻¹ is raised to that. Estimated vibrations come from a rule of ours, which turns a gas's rigid motions into soft vibrations and is fitted to calculated ones, so their prefactors are only typical ones. On 919 calculated states, most of them outside that fit, it misses the free energy's thermal part by 12% on average (about 13-fold in a rate at 280 °C), and by far more with bulky ligands, so it's shifted to match a like calculated state where there is one. For a bulky precursor that is bonded or reacting on an insulator's layer, that shift instead comes from fits of ours to how tightly its structure is held, made on about 4,000 calculated states. With each face left out in turn, they miss those states' thermal part by 5% on average (about threefold in a rate at 250 °C). They're less sure in the most crowded states, and at a top that is no saddle. On a conductor's layer the same fits are used, and are less sure, since they were made on insulators. They're corrected there by half of their mean miss on the clean face, for that precursor or else for others. Every site is taken to cover 0.2 nm², to match the calculated one, to ignore its neighbours and to trap each molecule that strikes it while it's empty. Desorption follows from that by detailed balance. “At once” marks a constant over kT/h, about 10¹³ s⁻¹, where this theory fails and no spread is given. A reaction's rate is how fast an unreacted site is converted for good, if that were its only reaction. A product can fall back until its by-product leaves, or until a further step uses it up, which is assumed to take a second. Only the time that a site spends unreacted is counted, so a rate can exceed that step's. A layer's group that leaves as a molecule counts as lost only once it's in the gas. An H atom that splits off an arriving molecule on a metal is assumed not to return. The rate includes the wait for a molecule, so it can't exceed the collisions, and methods that all reach that limit may still differ on the barrier. Tunnelling, other conformers and a weakly bound molecule's free gliding are left out, so the spread isn't the whole error. These are single steps on an ideal face, and not rates of growth.", "celsius": [150, 250, 350], "pressures_Pa": {"precursor": 10, "inhibitor": 100, "co-reactant": 100}}, "surfaces": {"TiN(100)": {"is": "bare TiN(100)", "work_function_eV": {"r²SCAN+rVV10": 2.79}}, "Si₃N₄": {"is": "amorphous Si₃N₄ with 4.3 NH₂ and 4.3 NH per nm²", "note": "This is one patch of 1.2 nm² of one glass, whose sites differ from each other and from other patches'. Its top has tetrahedra that share an edge, which may be unusually reactive.", "slab's_band_edges_from_the_vacuum_eV": {"r²SCAN+rVV10": {"highest_filled": -4.53, "lowest_empty": -0.76}, "HSE06-D3(BJ)": {"highest_filled": -5.15, "lowest_empty": -0.75}}}}, "precursor_on_the_clean_surfaces": {"TiN(100)": {"doubts": ["Some of these results are doubtful; see the notes after them."], "whole_molecule": {"held_by": "no bond or hydrogen bond, going by distances", "shortest_distances_Å": {"its C to the face's Ti": 2.78}, "bader_charge_of_the_bound_molecule_e": -0.08, "binding_energy_eV": {"r²SCAN+rVV10": -1.09, "rev-vdW-DF2": -0.86, "optB88-vdW": -1.1, "spread": "0.24 eV (22%)"}, "vibrations": "calculated", "desorption": {"log10_prefactor_per_second_at_250_C": 17.9, "log10_rate_constant_per_second": {"r²SCAN+rVV10": [5.9, 8.2, 9.8], "rev-vdW-DF2": [8.6, 10.4, 11.6], "optB88-vdW": [5.8, 8.2, 9.7], "spread": [2.8, 2.2, 1.9]}}}, "fastest_reaction_by_r²SCAN+rVV10_at_250_C": {"equation": "Ru(EtCp)₂ → C₁₄H₁₇Ru* + H*, by C–H scission, on the face's metal atoms", "doubts": ["Some of these results are doubtful; see the notes after them."], "sort": "scission of one of its C–H bonds on the face's metal atoms", "lengths_at_its_top_Å": {"C–H, parting": 2.07}, "bader_charge_of_the_gas's_atoms_at_its_end_e": -1.14, "reaction_energy_eV": {"r²SCAN+rVV10": -0.68, "rev-vdW-DF2": -0.2, "optB88-vdW": -0.58, "spread": "0.48 eV (71%)"}, "vibrations": "calculated", "log10_prefactor_per_second_at_250_C": 13.2, "notes_on_the_results": {"doubts": ["By r²SCAN+rVV10 at 250 °C its H could return within a second, so its rate holds only if that H is carried off.", "On its path the molecule comes near its periodic image, so the values include that contact.", "Its reaction energy is that of a lower form of the product, to which no way was calculated."]}}, "other_reactions": [{"equation": "Ru(EtCp)₂ → C₁₄H₁₇Ru* + H*, by C–H scission, with the H going to the face's N", "doubts": ["Some of these results are doubtful; see the notes after them."], "r²SCAN+rVV10": {"reaction_energy_eV": -0.38}, "notes_on_the_results": {"doubts": ["At 250 °C its product mostly falls back.", "On its path the molecule comes near its periodic image, so the values include that contact."]}}, {"equation": "Ru(EtCp)₂ → Ru(EtCp)* + EtCp*", "r²SCAN+rVV10": {"reaction_energy_eV": -1.98}}], "notes_on_the_results": {"doubts": ["The program warned of the electronic state or energy of the bound molecule (density in vacuum)."]}}, "Si₃N₄": {"doubts": ["Some of these results are doubtful; see the notes after them."], "whole_molecule": {"held_by": "no bond or hydrogen bond, going by distances", "shortest_distances_Å": {"its H to the face's Si": 2.65}, "bader_charge_of_the_bound_molecule_e": -0.01, "binding_energy_eV": {"r²SCAN+rVV10": -0.91, "rev-vdW-DF2": -0.8, "optB88-vdW": -1.08, "HSE06-D3(BJ)": -1.05, "ωB97M-V": -1.04, "spread": "0.28 eV (31%)"}, "vibrations": "calculated", "desorption": {"log10_prefactor_per_second_at_250_C": 17.6, "log10_rate_constant_per_second": {"r²SCAN+rVV10": [8.0, 9.8, 11.0], "rev-vdW-DF2": [9.3, 10.9, 12.0], "optB88-vdW": [6.0, 8.2, 9.7], "HSE06-D3(BJ)": [6.3, 8.5, 9.9], "ωB97M-V": [6.5, 8.6, 10.0], "spread": [3.3, 2.7, 2.3]}}}, "fastest_reaction_by_r²SCAN+rVV10_at_250_C": {"equation": "N–H* + Ru(EtCp)₂ → N–Ru(EtCp)* + EtCpH", "doubts": ["Some of these results are doubtful; see the notes after them."], "sort": "exchange of its EtCp with the face's N–H", "lengths_at_its_top_Å": {"N–H, parting": 1.43, "H–C, forming": 1.29, "Ru–N, forming": 2.11}, "reaction_energy_with_the_by_product_in_the_gas_eV": {"r²SCAN+rVV10": 1.74, "rev-vdW-DF2": 1.67, "optB88-vdW": 1.47, "HSE06-D3(BJ)": 1.69, "ωB97M-V": 1.82, "spread": "0.35 eV (20%)"}, "desorption_barrier_of_the_by_product_eV": {"r²SCAN+rVV10": 0.66, "rev-vdW-DF2": 0.56, "optB88-vdW": 0.74, "HSE06-D3(BJ)": 0.54, "ωB97M-V": 0.48, "spread": "0.26 eV (39%)"}, "vibrations": "calculated", "log10_prefactor_per_second_at_250_C": 12.3, "notes_on_the_results": {"doubts": ["A stretch of its way has no located saddle, and a higher one may lie there.", "A path with a saddle 0.18 eV lower was passed over, for its poorer product or its other stages."]}}, "notes_on_the_results": {"doubts": ["The bound molecule comes within 2.7 Å of its periodic image, so its energy includes that contact."]}}}, "inhibitor_on_the_clean_surfaces": {"TiN(100)": {"whole_molecule": {"held_by": "3 bonds between its N and the face's Ti", "shortest_distances_Å": {"its N to the face's Ti": 2.12}, "its_most_stretched_bond": "N–N, by 10%", "bader_charge_of_the_bound_molecule_e": -0.96, "binding_energy_eV": {"r²SCAN+rVV10": -1.65, "rev-vdW-DF2": -1.3, "optB88-vdW": -1.53, "spread": "0.35 eV (21%)"}, "vibrations": "calculated", "desorption": {"log10_prefactor_per_second_at_250_C": 18.2, "log10_rate_constant_per_second": {"r²SCAN+rVV10": [-0.8, 2.8, 5.3], "rev-vdW-DF2": [3.3, 6.2, 8.1], "optB88-vdW": [0.6, 4.0, 6.2], "spread": [4.1, 3.4, 2.8]}}}, "fastest_reaction_by_r²SCAN+rVV10_at_250_C": {"equation": "benzotriazole → C₆H₄N₃* + H*, by N–H scission, with the H going to the face's N", "doubts": ["Some of these results are doubtful; see the notes after them."], "sort": "scission of its N–H bond at the face's N", "lengths_at_its_top_Å": {"N–H, parting": 1.27, "H–N, forming": 1.37}, "bader_charge_of_the_gas's_atoms_at_its_end_e": -0.43, "vibrations": "calculated and estimated", "log10_prefactor_per_second_at_250_C": 13.2, "notes_on_the_results": {"doubts": ["By r²SCAN+rVV10 at 250 °C its H could return within a second, so its rate holds only if that H is carried off."]}}, "other_reactions": [{"equation": "benzotriazole → C₆H₅N₃*, with its ring open"}]}, "Si₃N₄": {"whole_molecule": {"held_by": "1 hydrogen bond between its H and the face's N and 1 hydrogen bond between its N and the face's H", "shortest_distances_Å": {"its H to the face's N": 1.96, "its N to the face's H": 2.17}, "bader_charge_of_the_bound_molecule_e": -0.03, "binding_energy_eV": {"r²SCAN+rVV10": -1.09, "rev-vdW-DF2": -1.03, "optB88-vdW": -1.2, "HSE06-D3(BJ)": -1.16, "ωB97M-V": -1.14, "spread": "0.17 eV (16%)"}, "vibrations": "calculated", "desorption": {"log10_prefactor_per_second_at_250_C": 17.1, "log10_rate_constant_per_second": {"r²SCAN+rVV10": [5.5, 7.7, 9.2], "rev-vdW-DF2": [6.1, 8.2, 9.7], "optB88-vdW": [4.1, 6.7, 8.3], "HSE06-D3(BJ)": [4.5, 7.0, 8.6], "ωB97M-V": [4.8, 7.2, 8.8], "spread": [2.0, 1.5, 1.4]}}}, "fastest_reaction_by_r²SCAN+rVV10_at_250_C": {"equation": "NH₂* + benzotriazole → C₆H₄N₃* + NH₃", "doubts": ["Some of these results are doubtful; see the notes after them."], "sort": "condensation of its N–H with the face's N–H group", "lengths_at_its_top_Å": {"N–H, parting": 2.52, "H–N, forming": 1.01, "Si–N, forming": 1.85}, "desorption_barrier_of_the_by_product_eV": {"r²SCAN+rVV10": 0.53, "rev-vdW-DF2": 0.49, "optB88-vdW": 0.54, "HSE06-D3(BJ)": 0.54, "ωB97M-V": 0.52, "spread": "0.05 eV (9%)"}, "vibrations": "calculated", "log10_prefactor_per_second_at_250_C": 12.9, "notes_on_the_results": {"doubts": ["Its saddle is very loose, or another motion's."]}}, "other_reactions": [{"equation": "benzotriazole → C₆H₄N₃* + H*, by N–H scission, opening one of the face's Si–N bonds", "notes_on_the_results": {"doubts": ["At 250 °C its product mostly falls back."]}}]}}, "inhibitor_layers": {"TiN(100)": {"form": "a layer of C₆H₄N₃ from benzotriazole, held by N–Ti bonds (benzotriazole → C₆H₄N₃* + ½ H₂)", "doubts": ["Some of these results are doubtful; see the notes after them."], "molecules_in_the_cell": 9, "molecules_per_nm2": 5.0, "height_Å": 7.1, "bonds_to_the_face": {"N–Ti": {"for_each_molecule": 2.0, "mean_Å": 2.17}}, "share_of_the_face_hidden_from_above": 1.0, "widest_opening_from_above_Å": 0.3, "widest_opening_with_one_missing_Å": 1.3, "energy_of_adding_the_first_eV": {"r²SCAN+rVV10": -2.14, "rev-vdW-DF2": -1.88, "optB88-vdW": -2.05, "spread": "0.26 eV (12%)"}, "notes_on_the_results": {"doubts": ["The program warned of the cell with 1 molecule (density in vacuum).", "The program warned of the cell with 2 molecules (density in vacuum).", "The program warned of the cell with 3 molecules (density in vacuum).", "The program warned of the cell with 4 molecules (density in vacuum).", "The program warned of the cell with 5 molecules (density in vacuum).", "The program warned of the cell with 6 molecules (density in vacuum).", "The program warned of the cell with 7 molecules (density in vacuum).", "The program warned of the cell with 8 molecules (density in vacuum).", "The program warned of the cell with 9 molecules (density in vacuum).", "The program warned of the cell with 10 molecules (density in vacuum).", "The program warned of the layer with a hole (density in vacuum)."]}}, "Si₃N₄": {"form": "a layer of C₆H₄N₃ from benzotriazole, held by N–Si bonds, in place of some of the face's NH₂ (benzotriazole + NH₂* → C₆H₄N₃* + NH₃)", "molecules_in_the_cell": 4, "molecules_per_nm2": 3.4, "height_Å": 5.2, "bonds_to_the_face": {"N–Si": {"for_each_molecule": 1.0, "mean_Å": 1.82}}, "hydrogen_bonds": {"the face's N–H to its N": {"for_each_molecule": 1.0, "mean_Å": 2.01}}, "share_of_the_face_hidden_from_above": 0.81, "widest_opening_from_above_Å": 2.6, "widest_opening_with_one_missing_Å": 3.7, "face's_protons_left_in_the_cell": {"N–H": 7}, "energy_of_adding_the_first_eV": {"r²SCAN+rVV10": -0.5, "rev-vdW-DF2": -0.49, "optB88-vdW": -0.61, "HSE06-D3(BJ)": -0.56, "ωB97M-V": -0.54, "spread": "0.12 eV (24%)"}, "loss_by_heat": {"equation": "C₆H₄N₃* + H* → benzotriazole", "doubts": ["Some of these results are doubtful; see the notes after them."], "reaction_energy_with_the_by_product_in_the_gas_eV": {"r²SCAN+rVV10": 3.75, "rev-vdW-DF2": 3.48, "optB88-vdW": 3.74, "HSE06-D3(BJ)": 3.89, "ωB97M-V": 3.9, "spread": "0.42 eV (11%)"}, "vibrations": "calculated", "log10_rate_per_molecule_per_second": {"r²SCAN+rVV10": [-28.1, -19.4, -13.6], "rev-vdW-DF2": [-24.3, -16.5, -11.4], "optB88-vdW": [-27.7, -19.0, -13.2], "HSE06-D3(BJ)": [-30.2, -21.1, -15.0], "ωB97M-V": [-30.6, -21.4, -15.2], "spread": [6.3, 4.9, 3.8]}, "notes_on_the_results": {"doubts": ["Its path passes through a minimum at -0.18 eV in r²SCAN+rVV10, and its rate includes the wait there, with another state's vibrations standing in for that minimum's.", "Its saddle is very loose, or another motion's.", "The layer is crowded, in that its weakest molecule gains 0.5 eV less than a lone one in r²SCAN+rVV10. Any one molecule's loss can relieve that, so a fast loss may only thin the layer."]}}, "loss_by_H₂": {"equation": "C₆H₄N₃* + H₂ → benzotriazole + H*", "doubts": ["Some of these results are doubtful; see the notes after them."], "reaction_energy_with_the_by_product_in_the_gas_eV": {"r²SCAN+rVV10": 1.2, "rev-vdW-DF2": 1.09, "optB88-vdW": 1.36, "HSE06-D3(BJ)": 1.19, "ωB97M-V": 1.32, "spread": "0.27 eV (22%)"}, "vibrations": "calculated", "log10_rate_per_molecule_per_second": {"r²SCAN+rVV10": [-24.1, -18.9, -15.3], "rev-vdW-DF2": [-23.6, -18.5, -15.0], "optB88-vdW": [-24.5, -19.2, -15.6], "HSE06-D3(BJ)": [-23.7, -18.5, -15.1], "ωB97M-V": [-26.4, -20.7, -16.9], "spread": [2.8, 2.2, 1.9]}, "notes_on_the_results": {"doubts": ["The layer is crowded, in that its weakest molecule gains 0.5 eV less than a lone one in r²SCAN+rVV10. Any one molecule's loss can relieve that, so a fast loss may only thin the layer."]}}}}, "precursor_on_a_full_layer": {"TiN(100)": {"cell": "1.78 nm², with 277 atoms in the slab and its layer, 2×2 k-points and a cutoff of 510 eV", "not_searched": ["The clean face's reaction Ru(EtCp)₂ → Ru(EtCp)* + EtCp* wasn't searched here.", "The clean face's reaction Ru(EtCp)₂ → C₁₄H₁₇Ru* + H*, by C–H scission, with the H going to the face's N wasn't searched here."], "whole_molecule": {"held_by": "no bond or hydrogen bond, going by distances", "shortest_distances_Å": {"its H to an inhibitor's H": 2.12}, "height_of_its_Ru_above_the_undisturbed_layer's_highest_heavy_atom_Å": 3.8, "bader_charge_of_the_bound_molecule_e": 0.01, "binding_energy_eV": {"r²SCAN+rVV10": -0.69, "rev-vdW-DF2": -0.63, "optB88-vdW": -0.89, "spread": "0.26 eV (38%)"}, "vibrations": "estimated", "desorption": {"log10_prefactor_per_second_at_250_C": 18.2, "log10_rate_constant_per_second": {"r²SCAN+rVV10": [11.4, 12.7, "at once"], "rev-vdW-DF2": [12.1, "at once", "at once"], "optB88-vdW": [8.9, 10.7, 11.9], "spread": [3.2, null, null]}}}}, "Si₃N₄": {"whole_molecule": {"held_by": "no bond or hydrogen bond, going by distances", "shortest_distances_Å": {"its Ru to an inhibitor's H": 3.19}, "height_of_its_Ru_above_the_undisturbed_layer's_highest_heavy_atom_Å": 1.7, "bader_charge_of_the_bound_molecule_e": 0.0, "binding_energy_eV": {"r²SCAN+rVV10": -0.71, "rev-vdW-DF2": -0.63, "optB88-vdW": -0.93, "HSE06-D3(BJ)": -0.74, "spread": "0.30 eV (42%)"}, "vibrations": "estimated", "desorption": {"log10_prefactor_per_second_at_250_C": 18.2, "log10_rate_constant_per_second": {"r²SCAN+rVV10": [11.2, 12.5, "at once"], "rev-vdW-DF2": [12.1, "at once", "at once"], "optB88-vdW": [8.4, 10.3, 11.6], "HSE06-D3(BJ)": [10.7, 12.2, "at once"], "spread": [3.7, null, null]}}}}}, "precursor_on_a_layer_with_one_molecule_missing": {"TiN(100)": {"cell": "1.78 nm², with 264 atoms in the slab and its layer, 2×2 k-points and a cutoff of 510 eV", "not_searched": ["The clean face's reaction Ru(EtCp)₂ → Ru(EtCp)* + EtCp* wasn't searched here.", "The clean face's reaction Ru(EtCp)₂ → C₁₄H₁₇Ru* + H*, by C–H scission, with the H going to the face's N wasn't searched here."], "whole_molecule": {"held_by": "no bond or hydrogen bond, going by distances", "shortest_distances_Å": {"its H to an inhibitor's C": 2.67}, "height_of_its_Ru_above_the_undisturbed_layer's_highest_heavy_atom_Å": 2.9, "bader_charge_of_the_bound_molecule_e": 0.0, "binding_energy_eV": {"r²SCAN+rVV10": -0.68, "rev-vdW-DF2": -0.58, "optB88-vdW": -0.82, "spread": "0.24 eV (35%)"}, "vibrations": "estimated", "desorption": {"log10_prefactor_per_second_at_250_C": 18.2, "log10_rate_constant_per_second": {"r²SCAN+rVV10": [11.5, 12.8, "at once"], "rev-vdW-DF2": [12.7, "at once", "at once"], "optB88-vdW": [9.7, 11.4, 12.5], "spread": [3.0, null, null]}}}}, "Si₃N₄": {"whole_molecule": {"held_by": "no bond or hydrogen bond, going by distances", "shortest_distances_Å": {"its Ru to an inhibitor's H": 2.96}, "height_of_its_Ru_above_the_undisturbed_layer's_highest_heavy_atom_Å": -1.2, "bader_charge_of_the_bound_molecule_e": 0.01, "binding_energy_eV": {"r²SCAN+rVV10": -1.1, "rev-vdW-DF2": -0.94, "optB88-vdW": -1.38, "HSE06-D3(BJ)": -1.12, "ωB97M-V": -1.34, "spread": "0.44 eV (40%)"}, "vibrations": "estimated", "desorption": {"log10_prefactor_per_second_at_250_C": 18.2, "log10_rate_constant_per_second": {"r²SCAN+rVV10": [6.5, 8.8, 10.3], "rev-vdW-DF2": [8.3, 10.3, 11.5], "optB88-vdW": [3.2, 6.1, 8.0], "HSE06-D3(BJ)": [6.3, 8.6, 10.1], "ωB97M-V": [3.6, 6.4, 8.3], "spread": [5.1, 4.2, 3.5]}}}, "fastest_reaction_by_r²SCAN+rVV10_at_250_C": {"equation": "N–H* + Ru(EtCp)₂ → N–Ru(EtCp)* + EtCpH", "sort": "exchange of its EtCp with the face's N–H", "lengths_at_its_top_Å": {"N–H, parting": 1.33, "H–C, forming": 1.32, "Ru–N, forming": 2.15}, "reaction_energy_with_the_by_product_in_the_gas_eV": {"r²SCAN+rVV10": 1.94, "rev-vdW-DF2": 1.93, "optB88-vdW": 1.58, "HSE06-D3(BJ)": 1.86, "ωB97M-V": 1.85, "spread": "0.36 eV (19%)"}, "desorption_barrier_of_the_by_product_eV": {"r²SCAN+rVV10": 0.89, "rev-vdW-DF2": 0.78, "optB88-vdW": 0.97, "HSE06-D3(BJ)": 0.7, "ωB97M-V": 0.85, "spread": "0.27 eV (30%)"}, "vibrations": "estimated", "log10_prefactor_per_second_at_250_C": 12.0}}}, "comparison": {"about": "These are calculated steps on ideal slabs, and no forecast of whether or where a film grows, even where the methods agree. A rule that we built on such steps called 22 of 50 published cases of selective deposition rightly (44%), where always saying “no selectivity” gets 25. What follows comes from the same states as the rates above. The precursor's uptake is how often an empty site gains it for at least a second. Where the bound molecule stays that long, every collision is assumed to count, less any that a calculated saddle before that state turns back. Otherwise it's the collisions times the chance of its likeliest reaction that leaves its central atom there. It has a range where a product can fall back or carry that atom off, or where the whole molecule, if it ignored its neighbours, would fill most sites but leaves within a second, as the further step that uses that state up takes a second or no time. Where r²SCAN+rVV10 has a by-product leave within that second, its calculated exit is the further step, and gives no range. By our own criterion the inhibitor stays where a lone molecule takes the layer's form within 100 s at 100 Pa, and then can't return to the gas within a second. A form that loses an H to a metal, or an acidic one to a bare metallic nitride's N or a metal's adsorbed O (whose hop to the metal is assumed), stays instead unless it's over 0.2 eV uphill in free energy, with that H adsorbed or gone as H₂ at 0.1 Pa, and always where we lack the H's energy. The layer is then taken to be complete, unless heat removes one of its molecules, or takes one over the top of a scission on a metal (other than a β hydrogen's), within a second, which may only thin it, and the precursor then has no rate. Nor has it where a form that wouldn't last crosses such a top, or loses one of two fragments other than H, sooner than it returns to the gas. Otherwise, where no form stays the surface is taken to be clean, though a few molecules may still break there, and where only another form does, whose layer wasn't calculated, the precursor has no rate. A layer is full by our own cut-off on what a further molecule gains, and a missing molecule's site is as it was before the inhibitor came. Further bonds, cross-links and reactions of a molecule's leftover ligands are left out, and only a few sorts of loss were searched. A form that has given off a by-product is assumed not to return, though on a hydroxylated oxide it might, by taking a neighbouring OH's proton.", "the_inhibitor's_fate": {"TiN(100)": {"note": "These leave out its decomposition, which has no calculated rate.", "r²SCAN+rVV10": ["stays unless it decomposes", "stays unless it decomposes", "stays unless it decomposes"], "rev-vdW-DF2": ["stays unless it decomposes", "stays unless it decomposes", "stays but may not fill its layer"], "optB88-vdW": ["stays unless it decomposes", "stays unless it decomposes", "stays unless it decomposes"]}, "Si₃N₄": {"r²SCAN+rVV10": ["stays", "stays", "stays"], "rev-vdW-DF2": ["stays", "stays", "stays"], "optB88-vdW": ["stays", "stays", "stays"], "HSE06-D3(BJ)": ["reacts too slowly to stay", "stays", "stays"], "ωB97M-V": ["stays", "stays", "stays"]}}, "log10_of_the_precursor's_uptake_on_TiN(100)_over_that_on_Si₃N₄": {"without the inhibitor": {"r²SCAN+rVV10": ["16.6 to 21.8", "13.5 to 17.7", "11.4 to 15.0"], "rev-vdW-DF2": ["14.8 to 18.7", "12.1 to 15.2", "10.2 to 12.9"], "optB88-vdW": ["14.2 to 17.1", "11.6 to 13.9", "9.8 to 11.8"], "spread": [4.7, 3.8, 3.2]}}, "at_250_C": {"the inhibitor": "By r²SCAN+rVV10, on TiN(100) the inhibitor stays unless it decomposes, and on Si₃N₄ it stays. On TiN(100) the layer's form lasts only if the H that it loses is carried off. On TiN(100) no rate is given for the layer's loss by heat or H₂.", "without the inhibitor": "By r²SCAN+rVV10, on TiN(100) the precursor is taken up by reacting (Ru(EtCp)₂ → C₁₄H₁₇Ru* + H*, by C–H scission, on the face's metal atoms), at about 10^-3 s⁻¹, or at about 10^1 s⁻¹ if the product of another path (Ru(EtCp)₂ → C₁₄H₁₇Ru* + H*, by C–H scission, with the H going to the face's N), which can fall back, is used up at once. On TiN(100) that holds only if the H that it loses doesn't return. On Si₃N₄ the precursor is taken up by reacting (N–H* + Ru(EtCp)₂ → N–Ru(EtCp)* + EtCpH), at under 10^-10 s⁻¹. On Si₃N₄ part of that reaction's way has no calculated top, so the rate may be too high. On Si₃N₄ that reaction may have an easier way than the one that is given, so the rate may be too low. Its calculated uptake is at least tenfold faster on TiN(100) by all 3 methods."}}, "run_times": {"about": "Measured hours of all the calculations that this pair draws on, most of which other records share. A card is a GPU.", "programs": ["dft", "dft", "PET-MAD-S 1.6.0", "simple-dftd3 1.7"], "r²SCAN+rVV10": {"core_hours": 2019.54, "card_hours": 0.33}, "rev-vdW-DF2": {"core_hours": 171.66}, "optB88-vdW": {"core_hours": 222.8}, "HSE06-D3(BJ)": {"core_hours": 17.92, "card_hours": 0.16}, "ωB97M-V": {"core_hours": 2.08, "card_hours": 0.31}, "searches, and other runs": {"core_hours": 947.0, "card_hours": 0.3}}}